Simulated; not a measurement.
{"formula": "La2Mg4IrAu", "space_group": "Amm2", "property": "Bader charges", "method": {"name": "r²SCAN, with Bader's analysis of the density", "program": "our DFT code", "known_error": "In our tests on over 100 crystals, our DFT code's and VASP's mean charges of an element differed by 0.01 e in the median, and by about 0.3 e at most, in perchlorates, where our DFT code's match a calculation with all the electrons."}, "notes": ["Sites are numbered by element in the order of the structure's list, and are given only where an element's atoms differ by 0.05 e or more.", "A Bader charge is not an oxidation state: in a salt it's usually smaller, and in an alloy it also counts how the atoms share the space.", "Our own script averages the atoms' charges, and gives any maximum of the density on a bond between two like atoms of a non-metal or metalloid to those atoms.", "Electrons between the atoms, as in an electride, count as an atom's unless the density has a maximum there.", "The values leave out spin–orbit coupling."], "structure": {"cell": {"a": 8.351, "b": 4.359, "c": 10.451}, "sites": [["La", "2a", 0, 0, 0], ["La", "2b", 0.5, 0, 0.1192], ["Mg", "4c", 0.188, 0, 0.7158], ["Mg", "4c", 0.2963, 0, 0.4039], ["Ir", "2a", 0, 0, 0.2801], ["Au", "2b", 0.5, 0, 0.8314]], "relaxed_in": "r²SCAN", "starting_structure": "a calculated one from the Open Quantum Materials Database"}, "values": {"mean_charges_e": {"La": 1.22, "Mg": 1.02, "Ir": -3.64, "Au": -2.88}, "charges_of_unlike_sites_e": {"Mg1": 1.11, "Mg2": 0.93}, "mean_basin_volumes_Å3": {"La": 26.3, "Mg": 12.4, "Ir": 45.9, "Au": 42.3}}, "ground_state": {"method": "r²SCAN", "program": "our DFT code", "energy_above_hull_meV_per_atom": 1, "magnetic_order": "none"}, "run_times": {"this_property": ["Our DFT code, r²SCAN single point with Bader charges (8 atoms, 480 k-points): 40 s on 4 vCPUs (AMD EPYC)."]}}